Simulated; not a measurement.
{"formula": "Ag2Ti2P2S11", "space_group": "Pnma", "property": "surface energy and band edges", "of": {"face": "(0 0 1)", "termination": "3 S, with 2 Ti at 1.49 Å beneath it as cut"}, "method": {"name": "r²SCAN+rVV10 on a slab, with HSE06 for the band edges that are marked so", "program": "dft", "known_error": "In our tests on ten faces, ionisation energies were on average 0.4 eV off in HSE06 and 0.8 in r²SCAN, and up to 1.1 and 1.7 too low (MgO), and seven faces' affinities 0.3 and 0.4 eV off on average, and up to 0.9 and 1.2; the surface energy is untested."}, "notes": ["Layers, chains or molecules can stay where the learned potential left them, with forces under the limit, so the outer atoms' moves are unsure.", "The cut breaks no bond between nearest neighbours.", "The slab is bare and stoichiometric. A learned potential (PET-OMat) chose its cut and starting positions, from which r²SCAN+rVV10 relaxed it, with its middle held. A reconstruction may have been missed.", "The remaining notes are on the crystal's structure and ground state.", "r²SCAN+rVV10 puts Cu's and Ag's filled d levels too high, so such a compound's gap is typically 0.6 to 1.1 eV too narrow, and can close."], "structure": {"cell": {"a": 8.496, "b": 6.83, "c": 24.084}, "sites": [["Ag", "4c", 0.0997, 0.25, 0.1942], ["Ag", "4c", 0.1082, 0.25, 0.6928], ["Ti", "8d", 0.2446, 0.5044, 0.9218], ["P", "4c", 0.0012, 0.25, 0.847], ["P", "4c", 0.4954, 0.25, 0.1509], ["S", "4c", 0.1404, 0.25, 0.4842], ["S", "4c", 0.2394, 0.25, 0.343], ["S", "4c", 0.2448, 0.25, 0.8453], ["S", "4c", 0.259, 0.25, 0.9848], ["S", "4c", 0.3799, 0.25, 0.4824], ["S", "4c", 0.3872, 0.25, 0.2254], ["S", "4c", 0.3945, 0.25, 0.7272], ["S", "8d", 0.0399, 0.5035, 0.1068], ["S", "8d", 0.043, 0.0037, 0.6075]], "relaxed_in": "r²SCAN+rVV10", "starting_structure": "a calculated one from the Materials Project", "slab": {"atoms": 136, "thickness_A": 48.2, "surface_cell": {"a": 6.83, "b": 8.5, "gamma": 90.0}}}, "values": {"surface_energy_J_per_m2": 0.19, "cleavage_energy_meV_per_A2": 24.0, "ionisation_energy_eV": 5.7, "electron_affinity_eV": 4.9, "ionisation_energy_hse06_eV": 6.12, "electron_affinity_hse06_eV": 4.52, "gap_at_face_eV": 0.8, "tensile_surface_stress_averaged_over_directions_N_per_m": 0.1, "outer_atoms_move_out_from_slab_middle_A": {"S": 0.0}}, "ground_state": {"method": "r²SCAN+rVV10", "program": "dft", "energy_above_hull_meV_per_atom": 0, "magnetic_order": "none"}, "notes_on_the_results": {"notes": ["Another cut of this face gives 0.25 J/m²."]}, "run_times": {"this_property": ["The learned potential PET-OMat, first guess at the structure, which DFT may not use (68 atoms): 19 s on 4 vCPUs (AMD EPYC).", "The learned potential PET-OMat, screening and relaxations of candidate slabs, 6 runs: from 11 s (at most 128 atoms) to 15 min (at most 200 atoms, 7 faces) on 16 vCPUs, summing to 30 min.", "r²SCAN+rVV10 relaxation in a fixed cell, 10 runs (cell with vacuum): from 46 s (68 atoms, 12 k-points, 6 steps) to 5.3 min (204 atoms, 4 k-points, 7 steps) on 16 vCPUs, summing to 26 min.", "r²SCAN+rVV10 single point, 16 runs: from 10 s (68 atoms, 6 k-points, cell with vacuum) to 4.0 min (204 atoms, 10 k-points, cell with vacuum) on 16 vCPUs, summing to 26 min.", "r²SCAN+rVV10 single point with band energies, 6 runs: from 20 s (68 atoms, 12 k-points, bands at 1 k-point) to 7.3 min (204 atoms, 10 k-points, bands at 10 k-points, cell with vacuum) on 16 vCPUs (AMD EPYC), summing to 20 min.", "HSE06 single point with band energies (68 atoms, 4 k-points, bands at 3 k-points): 68 s on 32 vCPUs (AMD EPYC).", "HSE06 single point, 4 runs (cell with vacuum): from 2.9 min (68 atoms, 6 k-points) to 8.0 min (136 atoms, 3 k-points) on 16 vCPUs (AMD EPYC), summing to 22 min.", "Together these used 33 vCPU-hours.", "These runs were for 5 cuts of its faces together."]}}